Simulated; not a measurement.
{"formula": "SrFe4Sb12", "space_group": "Im-3", "property": "Raman spectrum", "method": {"name": "harmonic modes at Γ, from force constants by displacements in r²SCAN", "program": "The DFT code, with our own scripts for the modes and their symmetries", "known_error": "In our tests on 8 metals, half of 23 measured Raman lines were met within 2.1%, but three were 13 to 15% off."}, "notes": ["The lines' areas aren't calculated.", "Scattering by magnons is left out.", "The k-points can move a metal's low modes far: in our tests a denser mesh raised one by half in one metal, and made a large imaginary one real in another.", "The values leave out spin–orbit coupling.", "The remaining notes are on the crystal's structure and ground state.", "r²SCAN puts the magnetic metals Cr, Fe and Co too low in energy beside many of their compounds, so one that has been made can seem unstable, most of all where that element is among its competing phases.", "r²SCAN can give a metal moments that are too large, or that the real one lacks, and can choose the wrong order."], "caution": "Some of these results are doubtful; see the notes after them.", "values": {"lines_allowed_by_symmetry": 8, "strongest_line_cm-1": null, "strongest_line_percent_of_area": null, "strongest_line_efficiency_1e-9_per_cm_per_sr": null, "total_efficiency_1e-9_per_cm_per_sr": null, "lines": [{"frequency_cm-1": 87, "symmetry": "Tg", "kinetic_energy_and_motion": "Sb 100%"}, {"frequency_cm-1": 95, "symmetry": "Tg", "kinetic_energy_and_motion": "Sb 100%"}, {"frequency_cm-1": 127, "symmetry": "Tg", "kinetic_energy_and_motion": "Sb 100%"}, {"frequency_cm-1": 129, "symmetry": "Eg", "kinetic_energy_and_motion": "Sb 100%"}, {"frequency_cm-1": 138, "symmetry": "Tg", "kinetic_energy_and_motion": "Sb 100%"}, {"frequency_cm-1": 149, "symmetry": "Ag", "kinetic_energy_and_motion": "Sb 100%"}, {"frequency_cm-1": 154, "symmetry": "Ag", "kinetic_energy_and_motion": "Sb 100%"}, {"frequency_cm-1": 159, "symmetry": "Eg", "kinetic_energy_and_motion": "Sb 100%"}], "optical_modes_by_where_symmetry_allows_them": {"Raman": "2Ag + 2Eg + 4Tg", "infrared": "8Tu", "neither Raman nor infrared": "2Au + 2Eu"}}, "structure": {"cell": {"a": 9.224}, "sites": [["Sr", "2a", 0, 0, 0], ["Fe", "8c", 0.25, 0.25, 0.25], ["Sb", "24g", 0, 0.1606, 0.3381]], "relaxed_in": "r²SCAN", "starting_structure": "a calculated one from the Materials Project"}, "ground_state": {"method": "r²SCAN", "program": "dft", "energy_above_hull_meV_per_atom": 41, "magnetic_order": "antiferromagnetic"}, "notes_on_the_results": {"notes": ["In r²SCAN the crystal has no gap, so any laser would be in resonance.", "A separate calculation of its harmonic spectrum, by frozen waves, found no imaginary mode at its own wavevectors."]}, "run_times": {"this_property": ["r²SCAN finite-difference Γ-point phonons with their ground state (34 atoms, 128 k-points, spin-polarised): 2.8 h on 16 vCPUs (Intel Xeon)."]}}